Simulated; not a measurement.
{"formula": "K2ScPaTe4", "space_group": "P2/m", "property": "band gap", "method": {"name": "HSE06, without phonons or spin–orbit coupling", "program": "dft", "known_error": "In our tests HSE06 left no gap in two magnets that are measured to have one of about 1 eV or more."}, "notes": ["The calculation keeps the crystal's symmetry, so it could miss a gap that needs orbitals or charges to order, or atoms to pair.", "The remaining notes are on the crystal's structure and ground state.", "Few compounds of Pa have been made, so a missing competing phase is likelier than usual.", "A partly filled 5f shell has several states in r²SCAN, and a calculation can end in one that is up to 0.1 eV per atom above the lowest, with another gap and another ranking of the magnetic orders. In our tests, r²SCAN's volumes for metals with moments on uranium, plutonium or americium ran from 6% too small to 15% too large.", "The ground state's moments on protactinium are the spins alone, without the orbital moments that spin–orbit coupling brings. The real moments on protactinium, and their order, may be quite different, and in many such metals they vanish.", "DFT can miss strong correlation in the 5f bands of protactinium, so the real states at the Fermi level may be quite different.", "r²SCAN+rVV10 can give a metal moments that are too large, or that the real one lacks, and can choose the wrong order."], "caution": "Some of these results are doubtful; see the notes after them.", "values": {"band_gap_eV": 0.0}, "structure": {"cell": {"a": 7.606, "b": 4.329, "c": 8.566, "beta": 106.7}, "sites": [["K", "1a", 0, 0, 0], ["K", "1e", 0.5, 0.5, 0], ["Sc", "1f", 0, 0.5, 0.5], ["Pa", "1g", 0.5, 0, 0.5], ["Te", "2m", 0.2231, 0, 0.7055], ["Te", "2n", 0.2484, 0.5, 0.2847]], "relaxed_in": "r²SCAN+rVV10", "starting_structure": "a calculated one from the Alexandria database"}, "ground_state": {"method": "r²SCAN+rVV10", "program": "dft", "energy_above_hull_meV_per_atom": 23, "band_gap_eV": 0.0, "band_gap_with_spin_orbit_eV": 0.0, "magnetic_order": "antiferromagnetic", "kind_of_order_is_decided_in_this_method": false}, "notes_on_the_results": {"notes": ["HSE06's state is the lower of two that were found with the d or f orbitals filled differently, by 15 meV per atom.", "The remaining notes are on the crystal's structure and ground state.", "The magnetic order is undecided, since the lowest states are too close to rank with confidence.", "Spin–orbit coupling takes the ground state's density of states at the Fermi level from 0.32 to 0.39 per eV per atom."]}, "run_times": {"this_property": ["HSE06 single point with band energies, 2 runs (16 atoms, 32 k-points, bands at 11 k-points, spin-polarised): 31 to 50 min each on 32 vCPUs.", "PBEsol+U single point, 3 runs (16 atoms, 6 k-points, spin-polarised): 24 s to 4.8 min each on 4 vCPUs, summing to 6.0 min.", "PBEsol+U search for the lowest filling of the orbitals (16 atoms, 6 k-points, spin-polarised, light settings): 38 s on 4 vCPUs (Intel Xeon).", "Together these used 44 vCPU-hours."]}}